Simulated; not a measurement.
{"material": "amorphous Zr₆₀Hf₄₀ oxynitride with 50% N", "family": "amorphous high-κ oxides", "design": {"base": "Hf", "second": "Zr", "second_percent": 60, "third": null, "third_percent": 0, "fourth": null, "fourth_percent": 0, "nitrogen": 50}, "nominal_atomic_percent": {"Hf": 15.38, "N": 30.77, "O": 30.77, "Zr": 23.08}, "method": "One cell of this glass, which learned potentials quenched from the melt and DFT then relaxed. One cell's values scatter about the glass's. Springs kept the hot anions from pairing. So fast a quench leaves more disorder than a real glass has, and the composition may really crystallise or unmix. VASP then calculated the cells in r²SCAN+rVV10 at one k-point, without spin. A cell counts as relaxed if no force is over 0.15 eV/Å. A learned potential proposes how the ions follow a strain or a field, and directions in which it slides are pinned. That can leave one cell's modulus a fifth too high. The moduli are Voigt's averages, an upper bound. Neighbours are counted within 1.32 times the cation's usual distance to its three nearest anions, and their means are over the cations. The mean bond length averages each kind of bond's median. The formation energy is from the elements' crystals and molecules, whose runs had their own cutoff and k-meshes, with no correction. The electrons' responses are plain r²SCAN's. The spectrum is of independent electrons on a finer mesh, with the empty bands raised by HSE06's shift. Tauc's line is fitted where α is 30,000 to 200,000 per cm, and no gap is given where it ends well below the cells' lowest transitions. The index is at 633 nm, from ε∞ in a finite field, with that spectrum's dispersion.", "check_against_measurements": {"summary": "Against measurements on dense films and bulk glasses of oxides and oxynitrides, this method's mean error, and its root-mean-square error in a change, were: density 1% low and 5% (45 cases); Young's modulus 18% low and 21% (29 cases); index 1% high and 3% (34 cases); dielectric constant κ 3% low and 37% (76 cases); Tauc gap 13% low and 23% (31 cases, and 1 with no value). Over amorphous materials of all sorts, they were 1% high and 2% for 50 bond lengths, and 1% high and 13% for 53 coordination numbers. No formation energy or thermal conductivity was compared.", "properties": {"density": {"bar": "met", "least_change_taken_as_resolved": "12%"}, "Young's modulus": {"bar": "missed, with an error in a change of 21% (23% among films), against a bar of 11% and 64% for predicting no change", "least_change_taken_as_resolved": "26%"}, "refractive index": {"bar": "missed, with an error in a change of 4.1% among films, against a bar of 3.5% and 19% for predicting no change", "least_change_taken_as_resolved": "7%"}, "dielectric constant κ": {"bar": "missed, with an error in a change of 37% (45% among films), against a bar of 15% and 90% for predicting no change", "least_change_taken_as_resolved": "57%"}, "Tauc gap": {"bar": "missed, with an error in a change of 23%, against a bar of 9% and 39% for predicting no change", "least_change_taken_as_resolved": "26%"}, "mean bond length": {"bar": "missed, with an error in a change of 2.7% among films, against a bar of 2% and 22% for predicting no change", "least_change_taken_as_resolved": "4%"}, "mean coordination number": {"bar": "missed, with an error in a change of 13% (15% among films), against a bar of 10% and 69% for predicting no change", "least_change_taken_as_resolved": "17%"}}}, "known_limit": "In the comparison with measurements, five of nine films with much La or Zr had a calculated κ of 1.6 to 1.8 times the measured one, though two of LaLuO₃ had a third too little. So a rise in κ that comes from adding either may not be real.", "atoms_in_the_cell": {"Hf": 16, "N": 32, "O": 32, "Zr": 24}, "density_g_per_cm3": 7.405, "youngs_modulus_gpa": 158.914, "mean_coordination": 6.05, "mean_bond_length_angstrom": 2.149, "formation_energy_ev_per_atom": -2.668, "static_dielectric_constant": 28.214, "refractive_index": 2.562, "tauc_gap_ev": 3.054, "bulk_modulus_gpa": 137.445, "shear_modulus_gpa": 60.779, "electronic_dielectric_constant": 6.109, "hse06_gap_between_levels_at_gamma_ev": 3.177, "failures": [], "structure_from_the_learned_potential": {"cubic_cell_side_angstrom": 11.042, "positions_angstrom": {"Hf": [[0.306, 0.788, 9.774], [7.753, 6.01, 7.88], [3.914, 8.691, 5.665], [2.064, 8.445, 8.916], [9.699, 4.589, 1.892], [1.06, 6.741, 1.762], [10.241, 8.307, 7.476], [3.663, 6.601, 0.178], [1.727, 3.766, 1.049], [6.961, 4.049, 4.353], [9.977, 3.415, 7.325], [6.649, 6.922, 0.201], [9.006, 7.79, 2.284], [0.566, 9.568, 0.949], [6.822, 7.414, 5.078], [6.186, 0.46, 10.302]], "N": [[1.191, 2.4, 10.593], [8.638, 7.173, 6.459], [2.713, 5.549, 1.835], [9.68, 1.934, 8.947], [3.813, 7.199, 9.157], [2.086, 8.021, 0.463], [4.603, 10.347, 9.735], [7.026, 1.725, 8.682], [4.255, 1.084, 6.64], [7.231, 10.054, 9.128], [4.119, 1.702, 3.79], [1.41, 1.349, 4.825], [4.063, 2.106, 9.257], [8.986, 4.743, 9.038], [9.971, 1.564, 6.231], [3.222, 6.703, 6.105], [1.79, 10.27, 10.088], [10.317, 7.99, 0.454], [3.547, 9.365, 7.589], [7.733, 5.95, 3.976], [10.504, 9.18, 2.861], [10.178, 9.695, 5.711], [5.412, 5.426, 0.497], [5.056, 11.004, 1.304], [0.194, 5.194, 0.566], [7.698, 8.806, 3.716], [10.91, 4.232, 5.572], [5.992, 2.779, 5.681], [4.562, 10.157, 4.237], [5.046, 7.576, 3.975], [4.971, 8.152, 0.865], [0.541, 7.036, 8.589]], "O": [[1.437, 1.233, 8.013], [2.969, 4.644, 10.201], [9.631, 0.941, 3.27], [5.816, 8.663, 6.536], [0.752, 4.184, 7.976], [0.394, 3.349, 2.507], [7.513, 0.01, 5.97], [8.422, 6.022, 1.024], [1.925, 7.418, 3.534], [6.931, 0.34, 3.269], [0.964, 9.431, 7.484], [10.365, 6.301, 3.083], [3.686, 2.912, 1.121], [8.974, 7.685, 9.12], [9.017, 3.614, 3.622], [6.768, 2.87, 2.717], [6.509, 7.046, 9.216], [5.727, 4.394, 8.749], [0.152, 6.96, 5.796], [7.651, 8.637, 0.96], [3.379, 4.08, 7.196], [2.39, 4.548, 4.713], [10.293, 10.862, 0.189], [2.005, 9.734, 5.09], [9.02, 3.014, 0.796], [7.867, 0.261, 0.46], [6.111, 5.981, 6.582], [9.881, 10.211, 8.628], [2.16, 10.508, 1.954], [4.939, 4.535, 4.062], [8.352, 4.404, 6.367], [6.353, 2.418, 0.186]], "Zr": [[8.283, 3.013, 9.909], [3.585, 6.092, 3.786], [2.747, 0.138, 3.762], [4.884, 3.748, 10.603], [8.206, 1.534, 2.014], [2.212, 3.149, 9.001], [1.468, 5.382, 6.377], [5.091, 1.846, 2.041], [0.497, 8.529, 4.484], [5.813, 9.337, 2.699], [3.326, 0.246, 8.344], [5.687, 0.66, 5.16], [10.803, 2.524, 4.373], [4.396, 5.872, 7.669], [0.557, 0.17, 6.333], [8.459, 0.465, 7.787], [9.49, 5.739, 5.106], [10.336, 6.358, 10.038], [3.598, 9.796, 0.414], [5.423, 8.831, 8.567], [8.791, 9.534, 10.419], [3.814, 3.129, 5.173], [8.798, 10.433, 4.395], [5.46, 2.59, 7.71]]}}, "structure_relaxed_by_dft": {"cubic_cell_side_angstrom": 11.043, "positions_angstrom": {"Hf": [[0.291, 0.811, 9.804], [7.76, 5.992, 7.845], [3.902, 8.7, 5.678], [2.005, 8.45, 8.959], [9.702, 4.596, 1.895], [1.088, 6.751, 1.781], [10.204, 8.319, 7.515], [3.658, 6.611, 0.144], [1.741, 3.772, 1.053], [6.996, 4.098, 4.398], [10.012, 3.423, 7.328], [6.674, 6.907, 0.109], [8.955, 7.745, 2.328], [0.521, 9.578, 0.962], [6.853, 7.428, 5.057], [6.137, 0.469, 10.293]], "N": [[1.189, 2.422, 10.593], [8.667, 7.165, 6.441], [2.728, 5.567, 1.83], [9.663, 1.912, 8.924], [3.753, 7.2, 9.117], [2.054, 8.008, 0.408], [4.535, 10.387, 9.742], [7.019, 1.696, 8.688], [4.245, 1.136, 6.624], [7.166, 10.033, 9.17], [4.138, 1.691, 3.79], [1.427, 1.33, 4.812], [4.074, 2.124, 9.259], [8.984, 4.724, 9.025], [9.986, 1.556, 6.239], [3.265, 6.698, 6.051], [1.737, 10.297, 10.14], [10.253, 8.029, 0.475], [3.54, 9.383, 7.59], [7.805, 6.016, 3.91], [10.452, 9.158, 2.918], [10.188, 9.689, 5.739], [5.424, 5.45, 0.463], [5.014, 11.027, 1.321], [0.199, 5.209, 0.596], [7.685, 8.832, 3.717], [10.966, 4.219, 5.587], [6.025, 2.771, 5.683], [4.594, 10.148, 4.272], [5.08, 7.603, 3.905], [4.98, 8.171, 0.753], [0.467, 7.081, 8.641]], "O": [[1.421, 1.267, 8.032], [2.964, 4.636, 10.247], [9.631, 0.977, 3.274], [5.767, 8.487, 6.604], [0.76, 4.233, 8.001], [0.396, 3.331, 2.492], [7.526, 11.015, 5.957], [8.434, 6.002, 0.974], [1.955, 7.438, 3.535], [6.926, 0.339, 3.232], [0.936, 9.464, 7.537], [10.399, 6.294, 3.073], [3.698, 2.927, 1.143], [8.874, 7.633, 9.152], [9.068, 3.71, 3.692], [6.831, 2.874, 2.773], [6.401, 6.973, 9.109], [5.754, 4.397, 8.739], [0.189, 6.945, 5.814], [7.597, 8.6, 1.013], [3.383, 4.153, 7.202], [2.428, 4.526, 4.676], [10.267, 10.899, 0.225], [2.023, 9.744, 5.117], [9.01, 3.013, 0.812], [7.828, 0.232, 0.454], [6.181, 5.856, 6.455], [9.814, 10.172, 8.675], [2.133, 10.427, 1.999], [4.984, 4.533, 4.042], [8.405, 4.413, 6.362], [6.357, 2.425, 0.204]], "Zr": [[8.289, 3.005, 9.918], [3.632, 6.096, 3.756], [2.777, 0.122, 3.756], [4.88, 3.745, 10.606], [8.212, 1.504, 1.998], [2.212, 3.184, 9.007], [1.532, 5.35, 6.357], [5.128, 1.88, 2.06], [0.514, 8.525, 4.518], [5.828, 9.319, 2.666], [3.305, 0.269, 8.303], [5.72, 0.663, 5.143], [10.832, 2.528, 4.353], [4.482, 5.923, 7.614], [0.569, 0.187, 6.342], [8.448, 0.444, 7.782], [9.554, 5.722, 5.078], [10.283, 6.349, 10.08], [3.57, 9.822, 0.417], [5.363, 8.831, 8.617], [8.749, 9.549, 10.468], [3.854, 3.126, 5.16], [8.851, 10.417, 4.38], [5.484, 2.607, 7.709]]}}, "run_times": ["melt and quench on the learned potential PET-MAD-S 1.6 (with VASP's single points, to correct its pressure), 6 runs (104 atoms): 4,385 to 14,986 s each on 4 vCPUs (AMD EPYC, Intel Xeon).", "r²SCAN+rVV10 relaxation in VASP, 6 runs (104 atoms): 542 to 998 s each on 16 vCPUs (AMD EPYC, Intel Xeon).", "r²SCAN response to a field in VASP, 4 runs (104 atoms): 1,473 to 3,708 s each on 16 vCPUs (AMD EPYC, Intel Xeon).", "r²SCAN+rVV10 force constants in VASP, 4 runs (104 atoms): 603 to 1,219 s each on 16 vCPUs (AMD EPYC).", "r²SCAN+rVV10 elastic constants in VASP, 6 runs (104 atoms): 1,011 to 1,607 s each on 16 vCPUs (AMD EPYC).", "HSE06 levels in VASP, 4 runs (104 atoms): 299 to 371 s each on 16 vCPUs (AMD EPYC, Intel Xeon).", "r²SCAN optical spectrum in VASP, 4 runs (104 atoms): 624 to 1,466 s each on 16 vCPUs (AMD EPYC, Intel Xeon)."]}